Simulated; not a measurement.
{"formula": "VPdPt", "space_group": "Imm2", "property": "plasma frequency and Fermi velocity", "method": {"name": "r²SCAN", "program": "The DFT code and BoltzTraP2 26.3.1", "known_error": "In our tests on 28 metals, its plasma frequencies missed the measured ones by 13% in the median and were mostly too high, most of all in the magnets Fe and FeSn, at 1.7 and 2.6 times the measured."}, "notes": ["BoltzTraP2 interpolated the bands from 1828 irreducible k-points. The sums over the Fermi surface are at 300 K, without spin–orbit coupling, averaged over magnetic domains. The plasma frequency is Drude's, unscreened. All electrons are taken to have one mean free path λ, which isn't calculated. Correlations that make electrons heavier are left out.", "These are the figures of the magnetic order that is given, and can change much with that order."], "caution": "The crystal's structure or ground state is in some doubt; see the notes after the results.", "values": {"plasma_frequency_eV": 3.68, "rms_fermi_velocity_1e5_m_per_s": 3.6, "resistivity_times_mean_free_path_1e-16_ohm_m2": 14.9, "lowest_plasma_frequency_eV": 2.82, "highest_plasma_frequency_eV": 4.41, "resistivity_times_mean_free_path_along_best_axis_1e-16_ohm_m2": 12.2, "resistivity_times_mean_free_path_along_worst_axis_1e-16_ohm_m2": 20.5}, "structure": {"cell": {"a": 2.735, "b": 3.816, "c": 8.312}, "sites": [["V", "2a", 0, 0, 0], ["Pd", "2a", 0, 0, 0.334], ["Pt", "2a", 0, 0, 0.6594]], "relaxed_in": "r²SCAN", "starting_structure": "a calculated one from the Open Quantum Materials Database"}, "ground_state": {"method": "r²SCAN", "program": "dft", "energy_above_hull_meV_per_atom": 12, "magnetic_order": "antiferromagnetic"}, "notes_on_the_results": {"notes": ["The plasma frequency is 4.41 eV along a, 3.63 along b and 2.82 along c, with a root mean square of 3.68. On their own k-mesh, these sums have 0.58 states per eV and atom at the Fermi level.", "The resistivity times λ is 12.2 × 10⁻¹⁶ Ω m² along a, 14.0 along b and 20.5 along c, with a harmonic mean of 14.9.", "The remaining notes are on the crystal's structure and ground state.", "The crystal lies 12 meV per atom above another structure of this formula, one from our own calculations in space group Cmcm.", "Only some starts reach its moments, and DFT often gives such a metal moments that the real one lacks, so this one's may not be real.", "In its magnetic order, a distortion strains the crystal by up to 0.2%, which is averaged out in the structure that is given."]}, "run_times": {"this_property": ["r²SCAN single point with band energies, 7 runs (6 atoms, 972 k-points, spin-polarised): from 25 s (bands at 256 k-points) to 42 s (bands at 609 k-points) on 16 vCPUs (AMD EPYC), summing to 3.7 min.", "BoltzTraP2, band interpolation and Boltzmann transport, 3 runs (6 atoms, 10 bands): from 11 s (256 irreducible k-points) to 20 s (1,828 irreducible k-points) on 4 vCPUs (AMD EPYC), summing to 44 s.", "Together these used 63 vCPU-minutes."]}}